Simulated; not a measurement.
{"formula": "LiClO4·3H2O", "space_group": "P6_3mc", "property": "phonon spectrum", "method": {"name": "harmonic phonons by finite displacements in r²SCAN+rVV10", "program": "The DFT code for the forces and phonopy 4.13 for the interpolation, with our own scripts for the force constants and sums", "known_error": "In our tests of r²SCAN on insulators without moments, the highest optical frequency at Γ, without any longitudinal shift, was typically 1.3% from the measured one (91 crystals) and the entropy at 298 K 1.2% (62), with nine in ten within about 6 and 4%, but one soft polar mode was 30% too low."}, "notes": ["The force constants are from frozen waves at 4 distinct wavevectors, on a superlattice that is at least 10 Å across.", "The LO–TO splitting is from Born charges and ε∞ found by perturbation theory with r²SCAN.", "The optical frequencies at Γ are without the shift of the longitudinal modes.", "The sums over the modes are given whether or not the crystal survives to each temperature, and leave out anharmonicity and thermal expansion.", "An instability between the calculated wavevectors could be missed, as could a weak one to a uniform strain.", "The Debye temperature is that of a Debye spectrum with the same mean frequency, and can lie far from the usual one, which rests on the sound waves.", "The dispersion's lines are in the reciprocal axes of the conventional cell, and run from Γ up to the wave that doubles the primitive cell. A point with * is interpolated, which is least sure for the lowest branches, and can make a real mode imaginary. At ζ = 0 the longitudinal modes have their shift for that direction.", "The remaining notes are on the crystal's structure and ground state.", "The gap in r²SCAN+rVV10 is typically 20 to 30% too narrow, by our tests."], "caution": "Some of these results are doubtful; see the notes after them.", "structure": {"cell": {"a": 7.566, "c": 5.254}, "sites": [["Li", "2a", 0, 0, 0], ["H", "12d", 0.0653, 0.3345, 0.2561], ["Cl", "2b", "1/3", "2/3", 0.7268], ["O", "2b", "1/3", "2/3", 0.4525], ["O", "6c", 0.1227, 0.8773, 0.2499], ["O", "6c", 0.4375, 0.5625, 0.8218]], "relaxed_in": "r²SCAN+rVV10", "starting_structure": "a measured one from the Crystallography Open Database"}, "values": {"has_imaginary_modes": false, "highest_frequency_cm-1": 3753, "optical_frequencies_at_gamma_cm-1": [75, 82, 90, 90, 90, 105, 105, 107, 113, 113, 150, 150, 162, 168, 168, 185, 185, 187, 192, 192, 209, 209, 243, 243, 243, 289, 302, 302, 316, 335, 370, 370, 386, 391, 437, 437, 441, 446, 446, 466, 466, 466, 469, 469, 512, 512, 517, 569, 569, 593, 614, 626, 626, 632, 641, 641, 676, 676, 680, 680, 692, 941, 943, 1069, 1069, 1110, 1110, 1115, 1142, 1618, 1618, 1622, 1622, 1650, 1703, 3654, 3654, 3663, 3663, 3673, 3693, 3710, 3712, 3718, 3718, 3724, 3724], "highest_longitudinal_frequency_at_gamma_cm-1": 3753, "frequencies_at_zone_boundary_cm-1": {"M": [52, 56, 60, 73, 80, 97, 101, 102, 111, 118, 118, 124, 135, 142, 147, 148, 165, 170, 172, 188, 191, 193, 205, 210, 225, 242, 251, 255, 287, 301, 302, 315, 334, 368, 369, 394, 395, 437, 437, 438, 449, 452, 456, 461, 465, 472, 475, 506, 517, 532, 565, 602, 605, 615, 625, 631, 634, 641, 643, 664, 669, 683, 684, 701, 942, 942, 1067, 1104, 1115, 1120, 1127, 1138, 1617, 1625, 1631, 1635, 1663, 1672, 3653, 3655, 3661, 3662, 3668, 3691, 3712, 3712, 3719, 3725, 3745, 3749], "L": [63, 63, 76, 76, 101, 101, 101, 101, 114, 114, 130, 130, 135, 135, 142, 142, 157, 157, 176, 176, 204, 204, 205, 205, 224, 224, 234, 234, 301, 301, 340, 340, 342, 342, 395, 395, 441, 441, 459, 459, 462, 462, 482, 482, 493, 493, 551, 551, 573, 573, 579, 579, 585, 585, 598, 598, 619, 619, 647, 647, 657, 657, 690, 690, 942, 942, 1087, 1087, 1092, 1092, 1157, 1157, 1621, 1621, 1637, 1637, 1651, 1651, 3657, 3657, 3664, 3664, 3666, 3666, 3712, 3712, 3722, 3722, 3740, 3740], "A": [71, 71, 71, 71, 71, 71, 98, 98, 101, 101, 101, 101, 146, 146, 146, 146, 175, 175, 176, 176, 200, 200, 200, 200, 219, 219, 219, 219, 304, 304, 341, 341, 341, 341, 388, 388, 442, 442, 460, 460, 460, 460, 489, 489, 489, 489, 544, 544, 570, 570, 570, 570, 607, 607, 609, 609, 609, 609, 656, 656, 656, 656, 693, 693, 942, 942, 1092, 1092, 1092, 1092, 1159, 1159, 1620, 1620, 1620, 1620, 1670, 1670, 3658, 3658, 3658, 3658, 3680, 3680, 3711, 3711, 3720, 3720, 3720, 3720]}, "dispersion_cm-1": {"(ζ, 0, 0)": {"ζ = 0": [0, 0, 0, 75, 82, 90, 90, 90, 105, 105, 107, 113, 115, 150, 157, 162, 168, 177, 185, 185, 187, 192, 192, 209, 235, 243, 243, 243, 289, 302, 302, 316, 335, 370, 371, 386, 391, 437, 438, 441, 446, 446, 466, 466, 466, 469, 469, 512, 512, 517, 569, 593, 614, 625, 626, 626, 632, 641, 662, 676, 677, 680, 680, 692, 941, 943, 1069, 1110, 1110, 1115, 1126, 1142, 1618, 1622, 1622, 1629, 1650, 1703, 3654, 3654, 3663, 3667, 3673, 3693, 3710, 3712, 3718, 3724, 3724, 3753], "ζ = 1/4*": [29, 39, 63, 78, 80, 91, 93, 99, 104, 105, 112, 115, 121, 148, 155, 157, 171, 172, 180, 187, 189, 193, 197, 208, 230, 242, 246, 249, 288, 302, 302, 316, 335, 369, 370, 389, 394, 436, 438, 441, 446, 448, 460, 464, 466, 470, 473, 510, 517, 520, 567, 596, 610, 622, 626, 628, 634, 640, 652, 670, 672, 682, 683, 697, 941, 943, 1068, 1107, 1113, 1117, 1128, 1140, 1617, 1624, 1626, 1635, 1649, 1693, 3653, 3654, 3662, 3667, 3667, 3692, 3711, 3712, 3718, 3725, 3734, 3752], "ζ = 1/2": [52, 56, 60, 73, 80, 97, 101, 102, 111, 118, 118, 124, 135, 142, 147, 148, 165, 170, 172, 188, 191, 193, 205, 210, 225, 242, 251, 255, 287, 301, 302, 315, 334, 368, 369, 394, 395, 437, 437, 438, 449, 452, 456, 461, 465, 472, 475, 506, 517, 532, 565, 602, 605, 615, 625, 631, 634, 641, 643, 664, 669, 683, 684, 701, 942, 942, 1067, 1104, 1115, 1120, 1127, 1138, 1617, 1625, 1631, 1635, 1663, 1672, 3653, 3655, 3661, 3662, 3668, 3691, 3712, 3712, 3719, 3725, 3745, 3749]}, "(ζ, ζ, 0)": {"ζ = 0": [0, 0, 0, 75, 82, 90, 90, 90, 105, 105, 107, 113, 115, 150, 157, 162, 168, 177, 185, 185, 187, 192, 192, 209, 235, 243, 243, 243, 289, 302, 302, 316, 335, 370, 371, 386, 391, 437, 438, 441, 446, 446, 466, 466, 466, 469, 469, 512, 512, 517, 569, 593, 614, 625, 626, 626, 632, 641, 662, 676, 677, 680, 680, 692, 941, 943, 1069, 1110, 1110, 1115, 1126, 1142, 1618, 1622, 1622, 1629, 1650, 1703, 3654, 3654, 3663, 3667, 3673, 3693, 3710, 3712, 3718, 3724, 3724, 3753], "ζ = 1/3*": [54, 62, 62, 83, 83, 91, 101, 106, 108, 108, 116, 138, 139, 139, 146, 146, 168, 168, 168, 190, 190, 197, 197, 220, 220, 242, 255, 255, 287, 302, 302, 315, 334, 369, 369, 393, 395, 436, 436, 439, 451, 451, 456, 464, 464, 464, 479, 514, 514, 517, 597, 597, 604, 604, 622, 634, 634, 634, 644, 666, 666, 670, 697, 697, 942, 942, 1069, 1108, 1108, 1123, 1132, 1132, 1619, 1619, 1634, 1648, 1662, 1662, 3654, 3656, 3656, 3665, 3665, 3691, 3712, 3712, 3719, 3727, 3746, 3746], "ζ = 1/2": [52, 56, 60, 73, 80, 97, 101, 102, 111, 118, 118, 124, 135, 142, 147, 148, 165, 170, 172, 188, 191, 193, 205, 210, 225, 242, 251, 255, 287, 301, 302, 315, 334, 368, 369, 394, 395, 437, 437, 438, 449, 452, 456, 461, 465, 472, 475, 506, 517, 532, 565, 602, 605, 615, 625, 631, 634, 641, 643, 664, 669, 683, 684, 701, 942, 942, 1067, 1104, 1115, 1120, 1127, 1138, 1617, 1625, 1631, 1635, 1663, 1672, 3653, 3655, 3661, 3662, 3668, 3691, 3712, 3712, 3719, 3725, 3745, 3749]}, "(0, 0, ζ)": {"ζ = 0": [0, 0, 0, 78, 82, 90, 90, 90, 105, 105, 107, 113, 113, 150, 150, 162, 168, 168, 185, 185, 187, 192, 192, 209, 209, 243, 243, 243, 289, 302, 302, 317, 342, 370, 370, 386, 391, 437, 437, 441, 446, 446, 466, 466, 469, 469, 512, 512, 517, 569, 569, 593, 612, 626, 626, 632, 641, 641, 676, 676, 680, 680, 689, 692, 941, 943, 1069, 1069, 1110, 1110, 1142, 1169, 1618, 1618, 1622, 1622, 1651, 1703, 3654, 3654, 3663, 3663, 3673, 3693, 3710, 3712, 3718, 3718, 3724, 3724], "ζ = 1/4*": [39, 39, 52, 84, 87, 87, 87, 102, 102, 105, 107, 107, 112, 146, 146, 163, 163, 166, 181, 181, 183, 208, 208, 212, 212, 224, 230, 230, 295, 313, 316, 316, 360, 360, 376, 386, 390, 454, 454, 458, 458, 474, 476, 476, 481, 481, 496, 518, 518, 573, 573, 598, 607, 611, 623, 623, 631, 631, 663, 663, 671, 671, 691, 693, 941, 943, 1076, 1076, 1105, 1105, 1148, 1167, 1618, 1618, 1621, 1621, 1655, 1692, 3655, 3655, 3662, 3662, 3675, 3689, 3710, 3712, 3718, 3718, 3723, 3723], "ζ = 1/2": [71, 71, 71, 71, 71, 71, 98, 98, 101, 101, 101, 101, 146, 146, 146, 146, 175, 175, 176, 176, 200, 200, 200, 200, 219, 219, 219, 219, 304, 304, 341, 341, 341, 341, 388, 388, 442, 442, 460, 460, 460, 460, 489, 489, 489, 489, 544, 544, 570, 570, 570, 570, 607, 607, 609, 609, 609, 609, 656, 656, 656, 656, 693, 693, 942, 942, 1092, 1092, 1092, 1092, 1159, 1159, 1620, 1620, 1620, 1620, 1670, 1670, 3658, 3658, 3658, 3658, 3680, 3680, 3711, 3711, 3720, 3720, 3720, 3720]}}, "density_of_states": {"bin_width_cm-1": 200, "percent_of_modes": [24, 17, 17, 13, 2, 7, 0, 0, 7, 0, 0, 0, 0, 0, 0, 0, 0, 0, 13]}, "mean_frequency_cm-1": 946, "mean_frequency_by_element_cm-1": {"Li": 372, "H": 1678, "Cl": 646, "O": 442}, "debye_temperature_of_the_mean_frequency_K": 1814, "widest_gap_cm-1": 1950, "branch_groups": [{"branches": 28, "range_cm-1": [0, 255], "kinetic_energy_percent": {"O": 80}}, {"branches": 36, "range_cm-1": [287, 701], "kinetic_energy_percent": {"H": 46, "O": 37, "Li": 14}}, {"branches": 2, "range_cm-1": [941, 943], "kinetic_energy_percent": {"O": 100}}, {"branches": 6, "range_cm-1": [1067, 1169], "kinetic_energy_percent": {"O": 55, "Cl": 44}}, {"branches": 6, "range_cm-1": [1617, 1703], "kinetic_energy_percent": {"H": 93}}, {"branches": 6, "range_cm-1": [3653, 3693], "kinetic_energy_percent": {"H": 96}}, {"branches": 6, "range_cm-1": [3710, 3753], "kinetic_energy_percent": {"H": 93}}], "zero_point_energy_meV_per_atom": 175.8, "vibrational_free_energy_meV_per_atom": {"50 K": 176, "100 K": 174, "200 K": 167, "298 K": 154, "600 K": 88, "1000 K": -43}, "vibrational_entropy_J_per_K_mol_atoms": {"50 K": 1.3, "100 K": 4.2, "200 K": 10.0, "298 K": 15.0, "600 K": 26.4, "1000 K": 36.4}, "isochoric_heat_capacity_J_per_K_mol_atoms": {"50 K": 2.7, "100 K": 6.0, "200 K": 10.9, "298 K": 14.0, "600 K": 18.3, "1000 K": 20.6}, "isochoric_specific_heat_at_298_K_J_per_g_K": 1.31, "mean_on_site_force_constant_N_per_m": {"Li": 64, "H": 288, "Cl": 1310, "O": 454}, "rms_displacement_along_one_axis_at_298_K_Å": {"Li": 0.141, "H": 0.212, "Cl": 0.123, "O": 0.15}, "rms_displacement_along_one_axis_at_0_K_Å": {"Li": 0.089, "H": 0.158, "Cl": 0.05, "O": 0.074}, "rms_displacement_by_axis_at_298_K_Å": {"Li": {"c": 0.134, "perpendicular to c": 0.143}, "H": {"c": 0.235, "perpendicular to c": 0.199}, "Cl": {"c": 0.15, "perpendicular to c": 0.107}, "O": {"c": 0.171, "perpendicular to c": 0.138}}}, "measured": ["Measured: standard entropy 60.9 cal/(mol K) for LiClO4(H2O)3 (298 K).", "Measured: standard entropy 17 J/(K·mol of atoms) (298 K).", "Measured: standard entropy 254.8 J/(mol K) for LiClO4(H2O)3 (298 K)."], "ground_state": {"method": "r²SCAN+rVV10", "program": "dft", "energy_above_hull_meV_per_atom": 9, "magnetic_order": "none"}, "notes_on_the_results": {"notes": ["The zone's boundary is listed only where a wave doubles the cell. The softest mode there has 79% of its kinetic energy on O and 11% on Li, and moves the atoms mostly along c.", "The displacements are rough, since they rest on long waves that slide layers, chains or molecules past one another.", "The remaining notes are on the crystal's structure and ground state.", "Its volume ends 7% smaller than in the measured structure from which it began. The calculation leaves out thermal and zero-point expansion."]}, "run_times": {"this_property": ["r²SCAN+rVV10 single point (30 atoms, 72 k-points): 20 s on 4 vCPUs (AMD EPYC).", "r²SCAN+rVV10 single point, 80 runs: from 6 s (30 atoms, 72 k-points) to 25 s (60 atoms, 36 k-points) on 16 vCPUs (AMD EPYC), summing to 21 min.", "r²SCAN DFPT permittivity and Born charges with their ground state (30 atoms, 45 k-points, further k-points of its own for the field's response): 9 s on 16 vCPUs (AMD EPYC).", "phonopy, phonon spectrum and thermal properties from given force constants (30 atoms): 7 s on 4 vCPUs (AMD EPYC).", "phonopy, phonon density of states from given force constants (30 atoms): 4 s on 4 vCPUs (AMD EPYC).", "phonopy, phonon dispersion from given force constants (30 atoms): 2 s on 4 vCPUs (AMD EPYC).", "Together these used 5.6 vCPU-hours."]}}